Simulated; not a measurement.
{"formula": "NbNiB2", "space_group": "Pnma", "property": "surface energy and work function", "of": {"face": "(1 0 0)", "terminations": ["2 Ni, with Nb at 0.79 Å beneath it as cut", "Nb, with B at 0.24 Å beneath it as cut"]}, "method": {"name": "r²SCAN on a slab", "program": "dft", "known_error": "In our r²SCAN tests, work functions were 0.2 eV too low on average and up to 0.7 (37 faces of 16 crystals), and five elements' mean surface energies within 21% of measurement; compounds' are untested."}, "notes": ["The slab has no spin, so any moment that Ni would take up at the face is left out.", "The surface stress is rough: in our test on one face of a metal, it went from 0.8 to 1.9 N/m with the mesh and the thickness.", "The cut breaks 23.5 Nb–B (2.40 to 2.42 Å), 19.6 Nb–Ni (2.70 to 2.99 Å), 19.6 Ni–B (2.01 to 2.14 Å) and 7.8 Nb–Nb (3.10 Å) bonds per nm², for the two new faces together.", "The slab's two sides differ, so its energy and stress are their means, and any pair of numbers is in the order of the terminations.", "The slab is bare and stoichiometric. A learned potential (PET-OMat) chose its cut and starting positions, from which r²SCAN relaxed it, with its middle held. A reconstruction may have been missed, and no other thickness was tried."], "values": {"mean_surface_energy_J_per_m2": 3.16, "work_function_eV": [4.48, 4.12], "mean_tensile_surface_stress_averaged_over_directions_N_per_m": 2.7, "outer_atoms_move_out_from_slab_middle_A": [{"Ni": -0.09}, {"Nb": -0.28}]}, "structure": {"cell": {"a": 5.997, "b": 3.125, "c": 8.159}, "sites": [["Nb", "4c", 0.1321, 0.25, 0.1326], ["Ni", "4c", 0.4997, 0.25, 0.885], ["B", "4c", 0.1724, 0.25, 0.8314], ["B", "4c", 0.2391, 0.25, 0.4233]], "relaxed_in": "r²SCAN", "starting_structure": "a calculated one from the Materials Project", "slab": {"atoms": 32, "thickness_A": 12.0, "surface_cell": {"a": 3.13, "b": 8.16, "gamma": 90.0}}}, "ground_state": {"method": "r²SCAN", "program": "dft", "energy_above_hull_meV_per_atom": 0, "magnetic_order": "none"}, "notes_on_the_results": {"notes": ["Another cut of this face gives 3.15 J/m²."]}, "run_times": {"this_property": ["The learned potential PET-OMat, first guess at the structure, which DFT may not use (16 atoms): 12 s on 4 vCPUs (AMD EPYC).", "The learned potential PET-OMat, screening and relaxations of candidate slabs, 4 runs (at most 112 atoms): from 39 s (1 face) to 2.2 min (13 faces) on 16 vCPUs, summing to 5.5 min.", "r²SCAN relaxation in a fixed cell, 4 runs (cell with vacuum): from 40 s (32 atoms, 84 k-points, 5 steps) to 67 s (64 atoms, 36 k-points, 7 steps) on 16 vCPUs (AMD EPYC), summing to 3.4 min.", "r²SCAN single point, 8 runs: from 16 s (16 atoms, 1,440 k-points) to 74 s (64 atoms, 72 k-points, cell with vacuum) on 16 vCPUs, summing to 5.8 min.", "Together these used 3.9 vCPU-hours.", "These runs were for 4 cuts of its faces together."]}}